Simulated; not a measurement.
{"formula": "HfTi4N4", "space_group": "I4/m", "property": "surface energy and work function", "of": {"face": "(1 1 0)", "terminations": ["Hf, with TiN at 0.99 Å beneath it as cut", "TiN, with TiN at 1.01 Å and TiN at 1.84 Å beneath it as cut"]}, "method": {"name": "r²SCAN on a slab", "program": "dft", "known_error": "In our r²SCAN tests, work functions were 0.2 eV too low on average and up to 0.7 (37 faces of 16 crystals), and five elements' mean surface energies within 21% of measurement; compounds' are untested."}, "notes": ["The surface stress is rough: in our test on one face of a metal, it went from 0.8 to 1.9 N/m with the mesh and the thickness.", "The cut breaks 29.4 Hf–Ti (2.97 to 3.10 Å), 19.6 Ti–Ti (3.01 to 3.22 Å), 9.8 Hf–N (2.20 Å) and 9.8 Ti–N (2.15 Å) bonds per nm², for the two new faces together.", "The slab's two sides differ, so its energy and stress are their means, and any pair of numbers is in the order of the terminations.", "The slab is bare and stoichiometric. A learned potential (PET-OMat) chose its cut and starting positions, from which r²SCAN relaxed it, with its middle held. A reconstruction may have been missed, and no other thickness was tried.", "The values leave out spin–orbit coupling."], "values": {"mean_surface_energy_J_per_m2": 2.32, "work_function_eV": [3.17, 2.71], "mean_tensile_surface_stress_averaged_over_directions_N_per_m": 2.5, "outer_atoms_move_out_from_slab_middle_A": [{"Hf": -0.04}, {"Ti": -0.14, "N": 0.0}]}, "structure": {"cell": {"a": 6.834, "c": 4.221}, "sites": [["Hf", "2a", 0, 0, 0], ["Ti", "8h", 0.1849, 0.3932, 0], ["N", "8h", 0.1027, 0.695, 0]], "relaxed_in": "r²SCAN", "starting_structure": "a calculated one from the Alexandria database", "slab": {"atoms": 27, "thickness_A": 14.5, "surface_cell": {"a": 4.22, "b": 5.27, "gamma": 66.4}}}, "ground_state": {"method": "r²SCAN", "program": "dft", "energy_above_hull_meV_per_atom": 47, "magnetic_order": "none"}, "run_times": {"this_property": ["The learned potential PET-OMat, first guess at the structure, which DFT may not use (9 atoms): 8 s on 4 vCPUs (Intel Xeon).", "The learned potential PET-OMat, screening and relaxations of candidate slabs, 3 runs (at most 112 atoms): from 33 s (1 face) to 1.9 min (14 faces) on 16 vCPUs, summing to 3.0 min.", "r²SCAN relaxation in a fixed cell (45 atoms, 36 k-points, cell with vacuum, 6 steps): 2.6 min on 4 vCPUs (Intel Xeon 6975P-C).", "r²SCAN single point, 2 runs: 1.8 min (45 atoms, 64 k-points, cell with vacuum) and 2.3 min (9 atoms, 1,984 k-points) on 4 vCPUs.", "r²SCAN relaxation in a fixed cell, 2 runs (27 atoms, cell with vacuum): 36 s (49 k-points, 6 steps) and 49 s (81 k-points, 5 steps) on 16 vCPUs (AMD EPYC).", "r²SCAN single point, 4 runs: from 31 s (9 atoms, 2,299 k-points) to 48 s (27 atoms, 121 k-points, cell with vacuum) on 16 vCPUs (AMD EPYC), summing to 2.7 min.", "Together these used 2.4 vCPU-hours.", "These runs were for 3 cuts of its faces together."]}}